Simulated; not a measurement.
{"formula": "Hf2ZrPt9", "space_group": "P4/mmm", "property": "Bader charges", "method": {"name": "r²SCAN, with Bader's analysis of the density", "program": "our DFT code", "known_error": "In our tests on over 100 crystals, our DFT code's and VASP's mean charges of an element differed by 0.01 e in the median, and by about 0.3 e at most, in perchlorates, where our DFT code's match a calculation with all the electrons."}, "notes": ["A Bader charge is not an oxidation state: in a salt it's usually smaller, and in an alloy it also counts how the atoms share the space.", "Our own script averages the atoms' charges, and gives any maximum of the density on a bond between two like atoms of a non-metal or metalloid to those atoms.", "Electrons between the atoms, as in an electride, count as an atom's unless the density has a maximum there.", "The values leave out spin–orbit coupling."], "structure": {"cell": {"a": 4.012, "c": 12.035}, "sites": [["Hf", "2g", 0, 0, 0.3336], ["Zr", "1a", 0, 0, 0], ["Pt", "1c", 0.5, 0.5, 0], ["Pt", "2e", 0, 0.5, 0.5], ["Pt", "2h", 0.5, 0.5, 0.3339], ["Pt", "4i", 0, 0.5, 0.1676]], "relaxed_in": "r²SCAN", "starting_structure": "a calculated one from the Alexandria database"}, "values": {"mean_charges_e": {"Hf": 2.01, "Zr": 1.97, "Pt": -0.67}, "mean_basin_volumes_Å3": {"Hf": 11.4, "Zr": 11.4, "Pt": 17.7}}, "ground_state": {"method": "r²SCAN", "program": "our DFT code", "energy_above_hull_meV_per_atom": 8, "magnetic_order": "none"}, "run_times": {"this_property": ["Our DFT code, r²SCAN single point with Bader charges (12 atoms, 432 k-points): 52 s on 4 vCPUs (Intel Xeon)."]}}